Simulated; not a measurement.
{"formula": "LiLa4CuO8", "space_group": "Cmmm", "property": "surface energy and band edges", "of": {"face": "(1 1 0)", "termination": "half a plane of Li, with La at 0.67 Å beneath it as cut"}, "method": {"name": "r²SCAN on a slab, with HSE06 for the band edges that are marked so", "program": "dft", "known_error": "In our tests on ten faces, ionisation energies were on average 0.4 eV off in HSE06 and 0.8 in r²SCAN, and up to 1.1 and 1.7 too low (MgO), and seven faces' affinities 0.3 and 0.4 eV off on average, and up to 0.9 and 1.2; the surface energy is untested."}, "notes": ["The cut leaves half of one plane on each side, and a face that ends in a whole plane can have very different values.", "The cut breaks 21.4 La–O (2.61 to 2.71 Å) and 8.0 Li–O (1.91 to 2.36 Å) bonds per nm², for the two new faces together.", "The slab is bare and stoichiometric. A learned potential (PET-OMat) chose its cut and starting positions, from which r²SCAN relaxed it, with its middle held. A reconstruction may have been missed.", "The remaining notes are on the crystal's structure and ground state.", "In our tests on oxides and fluorides of Cu or Ag that is beyond divalent, the gap in r²SCAN was typically 45 to 65% narrower than HSE06's, which may itself be too wide."], "caution": "The crystal's structure or ground state is in some doubt; see the notes after the results.", "values": {"surface_energy_J_per_m2": 0.98, "ionisation_energy_eV": 3.45, "electron_affinity_eV": 2.31, "ionisation_energy_hse06_eV": 4.34, "electron_affinity_hse06_eV": 1.7, "gap_at_face_eV": 1.14, "tensile_surface_stress_averaged_over_directions_N_per_m": 0.4, "outer_atoms_move_out_from_slab_middle_A": {"Li": -0.32}}, "structure": {"cell": {"a": 5.267, "b": 13.195, "c": 5.259}, "sites": [["Li", "2a", 0, 0, 0], ["La", "4i", 0, 0.3609, 0], ["La", "4j", 0, 0.1377, 0.5], ["Cu", "2c", 0.5, 0, 0.5], ["O", "4i", 0, 0.1785, 0], ["O", "4j", 0, 0.3149, 0.5], ["O", "8o", 0.2578, 0, 0.2561]], "relaxed_in": "r²SCAN", "starting_structure": "a measured one from the Crystallography Open Database", "slab": {"atoms": 140, "thickness_A": 24.5, "surface_cell": {"a": 7.1, "b": 10.52, "gamma": 90.0}}}, "ground_state": {"method": "r²SCAN", "program": "dft", "energy_above_hull_meV_per_atom": 0, "magnetic_order": "none"}, "notes_on_the_results": {"notes": ["The remaining notes are on the crystal's structure and ground state.", "Learned potentials relaxed some other structures of this formula and put them higher, and DFT didn't calculate them, so one may still be lower."]}, "run_times": {"this_property": ["The learned potential PET-OMat, first guess at the structure, which DFT may not use (14 atoms): 10 s on 4 vCPUs (AMD EPYC).", "The learned potential PET-OMat, screening and relaxations of candidate slabs, 4 runs: from 93 s (at most 128 atoms, 1 face) to 9.6 min (at most 128 atoms, 13 faces) on 16 vCPUs (AMD EPYC), summing to 16 min.", "r²SCAN relaxation in a fixed cell, 8 runs (cell with vacuum): from 29 s (28 atoms, 16 k-points, 7 steps) to 1.7 min (140 atoms, 6 k-points, 6 steps) on 16 vCPUs (AMD EPYC), summing to 6.9 min.", "r²SCAN single point, 14 runs: from 15 s (56 atoms, 4 k-points, cell with vacuum) to 3.7 min (70 atoms, 88 k-points, cell with vacuum) on 16 vCPUs (AMD EPYC), summing to 11 min.", "r²SCAN single point, 5 runs: from 10 s (14 atoms, 4×4×4 k-mesh) to 33 s (28 atoms, 9 k-points, cell with vacuum) on 4 vCPUs, summing to 83 s.", "r²SCAN single point with band energies, 4 runs (cell with vacuum): from 61 s (42 atoms, 16 k-points, bands at 38 k-points) to 2.8 min (140 atoms, 6 k-points, bands at 14 k-points) on 16 vCPUs (AMD EPYC), summing to 6.6 min.", "r²SCAN single point with band energies, 2 runs (14 atoms, bands at 1 k-point): 9 s (36 k-points) and 12 s (90 k-points) on 4 vCPUs (AMD EPYC).", "HSE06 single point with band energies (14 atoms, 90 k-points, bands at 3 k-points): 20 s on 16 vCPUs (AMD EPYC).", "HSE06 single point, 4 runs (cell with vacuum): from 43 s (28 atoms, 9 k-points) to 2.8 min (84 atoms, 4 k-points) on 16 vCPUs (AMD EPYC), summing to 6.5 min.", "Together these used 13 vCPU-hours.", "These runs were for 5 cuts of its faces together."]}}